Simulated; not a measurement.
{"formula": "CrVW2O8", "space_group": "Cmmm", "property": "band gap and magnetic moments under pressure", "method": {"name": "r²SCAN+U (U = 1 eV on Cr, 1 eV on V and 3 eV on W), from cells of slightly less and more volume with the shape and atoms relaxed, at 0 K", "program": "dft", "known_error": "In our tests of r²SCAN on nine mostly stiff crystals without moments, the gap's dE/d ln V was on average 1.0 eV from the measured one and its dE/dP 7 meV per GPa, though a soft crystal's error per GPa can be many times that, and those tests say nothing of a magnet's slopes."}, "notes": ["The slopes leave out spin–orbit coupling, which can change them.", "The remaining notes are on the crystal's structure and ground state.", "The gap in r²SCAN+U may be too narrow, but a U on Mo or W can also open a gap in a crystal that is really a metal.", "The magnetic orders were compared without spin–orbit coupling, which is strong on W, and can change which is lowest.", "r²SCAN+U can choose the wrong magnetic order, or give one to a crystal that really has none."], "caution": "Some of these results are doubtful; see the notes after them.", "structure": {"cell": {"a": 6.386, "b": 6.486, "c": 6.259}, "sites": [["Cr", "2a", 0, 0, 0], ["V", "2d", 0, 0, 0.5], ["W", "4l", 0, 0.5, 0.2485], ["O", "4i", 0, 0.3052, 0], ["O", "4j", 0, 0.3051, 0.5], ["O", "8o", 0.2013, 0, 0.2466]], "relaxed_in": "r²SCAN+U (U = 1 eV on Cr, 1 eV on V and 3 eV on W)", "starting_structure": "a calculated one, made by putting other elements into a structure from the Materials Project or the Crystallography Open Database and relaxing it with the learned potential PET-OMat"}, "values": {"gap_slope_with_pressure_meV_per_GPa": -13.8, "gap_slope_with_log_volume_eV": 3.32, "least_direct_gap_slope_with_log_volume_eV": 3.33, "log_moment_slope_with_log_volume": 0.2, "hydrostatic_bulk_modulus_GPa": 240}, "ground_state": {"method": "r²SCAN+U", "program": "dft", "energy_above_hull_meV_per_atom": 0, "band_gap_eV": 0.59, "band_gap_with_spin_orbit_eV": 0.6, "magnetic_order": "ferromagnetic"}, "notes_on_the_results": {"notes": ["With 2% less and more volume (steps of 0.02 in ln V), and the shape and atoms relaxed, in the same magnetic order, the pressure changes by +5.03 and −4.58 GPa, which is a bulk modulus of 240 GPa. Each 1% of volume changes a by 0.36%, b by 0.43% and c by 0.22%.", "The r²SCAN+U gap changes by −68 meV when squeezed and by +65 meV when stretched, so dE/d ln V is 3.32 eV and dE/dP is −13.8 meV per GPa.", "The least direct gap changes by −67 meV when squeezed and by +66 meV when stretched, so its dE/d ln V is 3.33 eV and its dE/dP is −13.8 meV per GPa.", "The integral of the spin density's size, which is 0.62 μB per atom, changes by −0.37% when squeezed and by +0.41% when stretched, so d ln m/d ln V is 0.20. The net moment doesn't change.", "Its elastic constants didn't settle whether the structure is mechanically stable, and these results are for it with its symmetry kept.", "The remaining notes are on the crystal's structure and ground state.", "The gap depends on the magnetic order: on the k-points of the final runs in r²SCAN+U, an order with opposed spins at +9.7 meV per Cr or V or W atom has a gap about 0.3 eV wider than the given order's.", "A U works against bonds between atoms of Mo or W, and favours moments in their place: in our tests with r²SCAN, it removed the pairs of MoO₂'s measured structure, and took the real La₂Mo₂O₇ from 9 to 67 meV per atom above the hull. Here such atoms have moments and lie near enough to bond, so those moments, the structure and any gap may be false, and the crystal may seem more stable than it is."]}, "run_times": {"this_property": ["r²SCAN+U relaxation in a fixed cell, 6 runs (12 atoms, 300 k-points, spin-polarised): from 11 s (1 step) to 27 s (4 steps) on 16 vCPUs (AMD EPYC), summing to 1.8 min.", "r²SCAN+U single point with band energies, 3 runs (12 atoms, 300 k-points, bands at 60 k-points, spin-polarised): 15 to 22 s each on 16 vCPUs, summing to 54 s.", "Together these used 42 vCPU-minutes."]}}